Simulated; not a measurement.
{"material": "amorphous Sb₄₈Ge₂₂Te₃₀", "family": "selector and phase-change alloys", "design": {"base": "Sb", "second": "Te", "second_percent": 30, "third": "Ge", "third_percent": 22, "fourth": null, "fourth_percent": 0}, "nominal_atomic_percent": {"Ge": 22.0, "Sb": 48.0, "Te": 30.0}, "method": "One cell of this glass, which learned potentials quenched from the melt and DFT then relaxed. One cell's values scatter about the glass's. The melts were cooled under a load, which was chosen to bring six trial glasses near their measured densities. So fast a quench leaves more disorder than a real glass has, and the composition may really crystallise or unmix. VASP then calculated the cells in r²SCAN+rVV10 at one k-point, without spin. A cell counts as relaxed if no force is over 0.15 eV/Å. A learned potential proposes how the ions follow a strain or a field, and directions in which it slides are pinned. That can leave one cell's modulus a fifth too high. The moduli are Voigt's averages, an upper bound. Neighbours are counted within 0.4 Å of the sum of their covalent radii but not across four-membered rings, and their means are over the atoms. The mean bond length averages each kind of bond's median. The formation energy is from the elements' crystals and molecules, whose runs had their own cutoff and k-meshes, with no correction. The electrons' responses are plain r²SCAN's. The spectrum is of independent electrons on a finer mesh, with the empty bands raised by HSE06's shift. Tauc's line is fitted where α is 100,000 to 400,000 per cm. The index is at 1550 nm, from that spectrum alone. The index leaves out the defects' absorption, below the Tauc gap or under 0.25 eV in r²SCAN. A nearly gapless cell's index can be a fifth from the others'.", "check_against_measurements": {"summary": "Against measurements on chalcogenide films and glasses, this method's mean error, and its root-mean-square error in a change, were: density 3% low and 4% (32 cases, and 1 with no value); Young's modulus 14% low and 20% (32 cases); index 7% high and 11% (18 cases); dielectric constant κ 4% high and 24% (8 cases, and 2 with no value); Tauc gap 22% low and 29% (27 cases). Over amorphous materials of all sorts, they were 1% high and 2% for 50 bond lengths, and 1% high and 13% for 53 coordination numbers. Between like materials the Tauc gap did no better than predicting no change. There were too few cases to judge dielectric constant κ. No formation energy or thermal conductivity was compared.", "properties": {"density": {"bar": "met", "least_change_taken_as_resolved": "10%"}, "Young's modulus": {"bar": "missed, with an error in a change of 20%, against a bar of 13% and 44% for predicting no change", "least_change_taken_as_resolved": "22%"}, "refractive index": {"bar": "missed, with an error in a change of 11%, against a bar of 3.5% and 22% for predicting no change", "least_change_taken_as_resolved": "13%"}, "mean bond length": {"bar": "missed, with an error in a change of 2.7% among films, against a bar of 2% and 22% for predicting no change", "least_change_taken_as_resolved": "4%"}, "mean coordination number": {"bar": "missed, with an error in a change of 13% (15% among films), against a bar of 10% and 69% for predicting no change", "least_change_taken_as_resolved": "17%"}}, "failed": {"Tauc gap, between like materials": "an error in a change of 29%, against a bar of 9% and 24% for predicting no change"}}, "atoms_in_the_cell": {"Ge": 22, "Sb": 48, "Te": 30}, "density_g_per_cm3": 5.827, "youngs_modulus_gpa": 27.965, "mean_coordination": 2.98, "mean_bond_length_angstrom": 2.788, "formation_energy_ev_per_atom": 0.094, "bulk_modulus_gpa": 22.594, "shear_modulus_gpa": 10.808, "failures": [], "structure_from_the_learned_potential": {"cubic_cell_side_angstrom": 14.564, "positions_angstrom": {"Ge": [[12.422, 8.105, 13.06], [10.093, 7.65, 12.466], [3.549, 6.737, 11.331], [5.422, 10.679, 3.487], [1.876, 13.423, 0.942], [1.224, 1.092, 7.432], [8.705, 7.084, 14.421], [13.194, 10.322, 12.055], [2.805, 2.121, 5.875], [12.573, 13.29, 0.903], [3.128, 13.494, 10.233], [6.995, 8.923, 2.593], [13.06, 5.709, 13.444], [14.276, 5.704, 1.012], [3.842, 12.116, 0.388], [4.294, 2.538, 2.411], [8.29, 6.24, 5.405], [0.308, 9.708, 1.157], [10.929, 11.267, 12.405], [0.722, 8.52, 6.738], [3.083, 0.919, 3.751], [1.191, 14.007, 3.238]], "Sb": [[10.382, 11.856, 0.368], [7.206, 4.617, 10.321], [12.917, 13.327, 3.581], [5.822, 6.491, 2.314], [9.347, 0.037, 14.534], [11.642, 0.707, 7.043], [1.16, 11.856, 9.191], [7.957, 4.768, 3.223], [9.195, 8.394, 4.062], [1.947, 1.362, 9.946], [13.629, 4.137, 4.897], [10.038, 8.796, 8.794], [4.243, 11.443, 12.36], [13.674, 2.669, 7.487], [11.831, 7.824, 6.28], [13.32, 10.304, 6.462], [8.09, 12.258, 9.71], [5.166, 8.824, 13.524], [4.583, 3.359, 9.602], [12.04, 1.028, 14.082], [12.618, 3.344, 10.441], [7.747, 9.582, 0.083], [0.369, 13.201, 6.782], [8.623, 12.204, 3.183], [13.157, 6.824, 3.29], [3.012, 4.861, 2.504], [2.17, 12.035, 4.782], [13.898, 0.806, 11.121], [4.707, 1.895, 14.401], [2.751, 9.605, 8.23], [8.158, 3.46, 7.886], [1.03, 3.392, 0.969], [8.075, 2.327, 11.93], [10.088, 6.412, 2.098], [6.325, 5.813, 14.114], [10.229, 5.175, 6.875], [6.829, 9.314, 6.843], [6.856, 0.13, 8.67], [12.649, 13.565, 9.225], [12.572, 10.084, 9.399], [5.618, 10.562, 9.21], [14.41, 10.748, 3.748], [5.25, 13.901, 4.034], [13.957, 2.027, 2.974], [8.916, 9.81, 11.5], [13.618, 7.443, 10.191], [5.713, 0.717, 11.319], [13.988, 6.368, 7.558]], "Te": [[1.75, 8.755, 10.821], [10.59, 13.607, 11.303], [7.584, 12.695, 5.854], [10.525, 6.298, 10.243], [6.35, 6.482, 7.114], [3.52, 4.394, 13.687], [0.242, 4.812, 11.701], [6.681, 12.871, 12.583], [1.212, 7.822, 4.215], [7.579, 3.22, 0.041], [2.086, 0.705, 13.736], [11.039, 4.048, 12.899], [4.472, 13.288, 7.916], [0.049, 12.059, 14.164], [4.433, 9.125, 5.376], [5.864, 13.543, 1.256], [9.667, 0.231, 2.784], [10.7, 3.329, 4.832], [10.011, 1.75, 9.15], [2.089, 4.58, 5.259], [12.205, 9.008, 1.017], [5.997, 8.046, 10.828], [11.043, 11.171, 4.114], [3.598, 9.886, 1.693], [9.79, 11.847, 7.429], [5.166, 2.657, 6.867], [6.471, 1.985, 3.74], [3.067, 5.612, 8.968], [1.385, 7.402, 14.489], [11.688, 2.952, 1.605]]}}, "structure_relaxed_by_dft": {"cubic_cell_side_angstrom": 14.754, "positions_angstrom": {"Ge": [[12.604, 8.207, 13.298], [10.253, 7.801, 12.716], [3.488, 6.796, 11.533], [5.493, 10.793, 3.566], [1.894, 13.675, 0.952], [1.285, 0.948, 7.439], [8.841, 7.209, 14.674], [13.442, 10.415, 12.28], [2.882, 2.124, 5.98], [12.722, 13.604, 0.93], [3.099, 13.558, 10.349], [6.976, 8.949, 2.632], [13.27, 5.769, 13.582], [14.402, 5.783, 1.036], [3.864, 12.34, 0.465], [4.233, 2.59, 2.464], [8.343, 6.365, 5.456], [0.234, 9.954, 1.111], [11.172, 11.473, 12.549], [0.727, 8.607, 6.661], [3.087, 0.907, 3.823], [1.164, 14.198, 3.292]], "Sb": [[10.55, 12.135, 0.314], [7.34, 4.503, 10.371], [13.052, 13.559, 3.637], [5.911, 6.461, 2.348], [9.477, 0.098, 14.707], [11.822, 0.776, 7.157], [1.201, 11.905, 9.171], [8.114, 4.839, 3.232], [9.178, 8.593, 4.15], [1.957, 1.262, 9.97], [13.8, 4.06, 4.909], [10.335, 8.971, 9.086], [4.276, 11.536, 12.672], [13.989, 2.645, 7.485], [12.032, 7.798, 6.33], [13.437, 10.332, 6.465], [8.166, 12.347, 9.783], [5.256, 8.996, 13.806], [4.629, 3.393, 9.865], [12.139, 1.21, 14.255], [12.967, 3.442, 10.503], [7.854, 9.709, 0.175], [0.34, 13.254, 6.791], [8.692, 12.374, 3.179], [13.276, 6.838, 3.322], [2.955, 4.935, 2.52], [2.14, 12.132, 4.772], [14.164, 0.856, 11.24], [4.701, 1.991, 14.611], [2.769, 9.619, 8.193], [8.332, 3.341, 7.908], [0.987, 3.475, 0.957], [8.134, 2.224, 12.036], [10.16, 6.61, 2.248], [6.502, 5.865, 14.304], [10.257, 5.288, 6.978], [6.868, 9.426, 6.928], [6.946, 0.069, 8.857], [12.912, 13.844, 9.356], [12.941, 10.172, 9.559], [5.706, 10.663, 9.336], [14.509, 10.979, 3.727], [5.321, 14.181, 4.055], [14.088, 1.989, 2.894], [9.132, 9.966, 11.643], [13.922, 7.477, 10.208], [5.775, 0.554, 11.509], [14.25, 6.417, 7.55]], "Te": [[1.764, 8.823, 10.825], [10.842, 13.818, 11.391], [7.688, 12.865, 5.844], [10.712, 6.423, 10.471], [6.542, 6.623, 7.363], [3.542, 4.553, 13.968], [0.378, 4.933, 11.88], [6.765, 12.875, 12.682], [1.186, 7.9, 4.106], [7.681, 3.262, 14.708], [2.082, 0.847, 13.994], [11.3, 4.03, 12.866], [4.555, 13.448, 8.064], [14.739, 12.388, 14.338], [4.509, 9.109, 5.402], [5.897, 13.81, 1.25], [9.578, 0.278, 2.792], [10.886, 3.407, 4.991], [10.302, 1.888, 9.299], [2.137, 4.565, 5.301], [12.392, 9.137, 1.07], [5.97, 8.127, 11.125], [11.136, 11.436, 4.185], [3.514, 10.168, 1.856], [9.849, 12.013, 7.492], [5.194, 2.666, 7.121], [6.388, 2.064, 3.901], [3.208, 5.681, 9.118], [1.375, 7.528, 0.123], [11.801, 3.06, 1.626]]}}, "run_times": ["melt and quench on a learned NEP in LAMMPS, and an anneal on PET-MAD-S 1.6, 6 runs (100 atoms): 1,079 to 1,379 s each on 4 vCPUs (AMD EPYC).", "r²SCAN+rVV10 relaxation in VASP, 6 runs (100 atoms): 569 to 1,458 s each on 16 vCPUs (AMD EPYC, Intel Xeon).", "a step, with no result, 4 runs: 75 to 9,654 s each on 16 vCPUs (AMD EPYC, Intel Xeon).", "r²SCAN+rVV10 elastic constants in VASP, 6 runs (100 atoms): 601 to 1,151 s each on 16 vCPUs (AMD EPYC, Intel Xeon).", "HSE06 levels in VASP, 4 runs (100 atoms): 182 to 440 s each on 16 vCPUs (AMD EPYC, Intel Xeon).", "r²SCAN optical spectrum in VASP, 4 runs (100 atoms): 444 to 790 s each on 16 vCPUs (AMD EPYC, Intel Xeon)."]}